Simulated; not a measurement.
{"formula": "C28H38Br2Cu2N2P2PtS2", "space_group": "P-1", "property": "relaxed structure and formation energy", "method": {"name": "r²SCAN+rVV10", "program": "dft", "known_error": "On molecular and organic crystals with hydrogen in our tests, none with a Hubbard U, it put 14 formation energies 0.1 eV per atom below their measured enthalpies, and made volumes 5% too small, on average. Its competing phases and elements may have used any of our builds. Put on one zero, their energies agreed within 0.13 meV per atom in nine of ten, but about one magnetic run in fifty ended in another state."}, "notes": ["The values with spin–orbit coupling rest on a further run, with no atom moved. All the others leave it out.", "The hull is built from a list of measured and predicted phases of these elements, in the same method. Most of those were relaxed by a learned potential and then loosely by DFT, which in a few left the potential's cell as it was.", "In our tests the cohesive energies of 22 transition metals missed by 0.4 eV per atom on average, and a compound carries its elements' errors in proportion.", "The formation energy leaves out zero-point energy, which matters with so much hydrogen.", "An organic compound can lie far above the hull and still keep, since its bonds change only over high barriers.", "The groups are judged by their atoms' distances, and leave out bonds to metals.", "A label such as H1 counts that element's sites, in the structure's order.", "Our list of phases has no other structure of this formula, so none was compared.", "r²SCAN binds monovalent Cu in halides too weakly against divalent Cu and the metal, by 0.3 to 0.5 eV for each Cu atom in our tests against measurement. So it makes the real CuCl, CuBr and CuI unstable, and halides with less Cu too stable.", "r²SCAN+rVV10 puts Cu's and Ag's filled d levels too high, so such a compound's gap is typically 0.6 to 1.1 eV too narrow, and can close."], "values": {"formation_energy_eV_per_atom": -0.059, "energy_above_hull_meV_per_atom": 207, "cohesive_energy_eV_per_atom": 4.54, "band_gap_eV": 2.53, "gap_is_direct": false, "least_direct_gap_eV": 2.66, "density_g_per_cm3": 2.02, "volume_Å3_per_atom": 10.81, "magnetic_order": "none", "formation_energy_with_spin_orbit_eV_per_atom": -0.058, "band_gap_with_spin_orbit_eV": 2.49, "least_direct_gap_with_spin_orbit_eV": 2.63, "covalent_groups_of_non_metals_per_formula_unit": {"C2H3N": 2, "C3H9P": 2, "C9H7S": 2}, "dimensions_of_bonding": 1, "is_polar": false, "nearest_neighbours_Å": {"H–C": 1.08, "N–C": 1.15, "C–C": 1.26, "C–S": 1.75, "C–P": 1.81, "Cu–C": 1.98, "Pt–C": 1.99, "Cu–Br": 2.4}, "neighbours": {"N": "1 C at 1.15 Å", "H1, H2, H3, H4, H5, H6, H7, H8, H9, H10, H11, H12, H13, H14, H15, H16, H17, H18 and H19": "1 C at 1.08 to 1.09 Å", "Pt": "2 C at 1.99 Å (180° apart) and 2 P at 2.31 Å [PtC₂P₂ square, angles 87 to 93°]", "Cu": "2 C at 1.98 and 2.00 Å (37° apart) and 2 Br at 2.40 and 2.42 Å [CuC₂Br₂, with angles of 37 to 151°]", "C1, C4 and C6": "3 H at 1.09 Å and 1 P at 1.81 Å", "C2": "1 N at 1.15 Å and 1 C at 1.44 Å (N–C–C 179°)", "C3": "3 H at 1.09 Å and 1 C at 1.44 Å", "C5": "1 C at 1.26 Å, 1 Pt at 1.99 Å and 1 Cu at 2.00 Å", "C7": "2 C at 1.26 and 1.43 Å (162° apart) and 1 Cu at 1.98 Å", "C8, C10, C11 and C14": "1 H at 1.08 Å and 2 C at 1.38 to 1.41 Å (C–C–C 121°)", "C9": "3 C (1 at 1.40, 1 at 1.41 and 1 at 1.43 Å)", "C12": "2 C at 1.40 Å (119° apart) and 1 S at 1.75 Å", "C13": "3 H at 1.09 Å and 1 S at 1.80 Å", "P": "3 C at 1.81 Å and 1 Pt at 2.31 Å", "S": "2 C at 1.75 and 1.80 Å (102° apart)", "Br": "2 Cu at 2.40 and 2.42 Å (84° apart)"}, "shortest_distances_of_other_pairs_Å": {"Cu–Cu": 3.24, "Pt–Cu": 3.31}, "lowest_mixture_of_other_formulas": [{"formula": "CH4", "space_group": "I-43m", "share_of_atoms": 0.487, "formation_energy_eV_per_atom": -0.258, "structure_is_from": "the Materials Project"}, {"formula": "C", "share_of_atoms": 0.266}, {"formula": "NH4Br", "space_group": "P-43m", "share_of_atoms": 0.156, "formation_energy_eV_per_atom": -0.6, "structure_is_from": "the Materials Project"}, {"formula": "PtP2", "space_group": "Pa-3", "share_of_atoms": 0.031, "formation_energy_eV_per_atom": -0.797, "structure_is_from": "the Materials Project"}, {"formula": "Cu3S2", "space_group": "P-42_1m", "share_of_atoms": 0.026, "formation_energy_eV_per_atom": -0.267, "structure_is_by_analogy": true}, {"formula": "Cu3PS4", "space_group": "Pmn2_1", "share_of_atoms": 0.021, "formation_energy_eV_per_atom": -0.376, "structure_is_from": "the Materials Project"}, {"formula": "CuPtPS2", "space_group": "Cmc2_1", "share_of_atoms": 0.013, "formation_energy_eV_per_atom": -0.551, "structure_is_by_analogy": true}], "energy_above_that_mixture_meV_per_atom": 207}, "structure": {"cell": {"a": 9.076, "b": 9.545, "c": 9.897, "alpha": 78.07, "beta": 82.98, "gamma": 89.43}, "sites": [["N", "2i", 0.0352, 0.7244, 0.4601], ["H", "2i", 0.0284, 0.354, 0.0775], ["H", "2i", 0.0381, 0.601, 0.1897], ["H", "2i", 0.0866, 0.6594, 0.7593], ["H", "2i", 0.1159, 0.4676, 0.3142], ["H", "2i", 0.1186, 0.1532, 0.3645], ["H", "2i", 0.159, 0.9854, 0.317], ["H", "2i", 0.1642, 0.0743, 0.6363], ["H", "2i", 0.1649, 0.686, 0.9081], ["H", "2i", 0.1729, 0.9035, 0.5884], ["H", "2i", 0.2201, 0.373, 0.6029], ["H", "2i", 0.2267, 0.6171, 0.2157], ["H", "2i", 0.2309, 0.1452, 0.2043], ["H", "2i", 0.2825, 0.9401, 0.7151], ["H", "2i", 0.3356, 0.8387, 0.4021], ["H", "2i", 0.3393, 0.5942, 0.466], ["H", "2i", 0.41, 0.4378, 0.9613], ["H", "2i", 0.4731, 0.3364, 0.1751], ["H", "2i", 0.4908, 0.7558, 0.3223], ["H", "2i", 0.4978, 0.9409, 0.3262], ["Pt", "1a", 0, 0, 0], ["Cu", "2i", 0.3561, 0.0922, 0.9561], ["C", "2i", 0.0661, 0.7015, 0.8543], ["C", "2i", 0.0709, 0.6618, 0.3737], ["C", "2i", 0.1159, 0.5817, 0.2671], ["C", "2i", 0.1361, 0.0979, 0.2779], ["C", "2i", 0.1514, 0.1513, 0.9142], ["C", "2i", 0.1765, 0.9596, 0.6736], ["C", "2i", 0.2396, 0.2562, 0.8693], ["C", "2i", 0.2851, 0.4377, 0.6525], ["C", "2i", 0.3041, 0.3899, 0.793], ["C", "2i", 0.3532, 0.5628, 0.5749], ["C", "2i", 0.3939, 0.4733, 0.853], ["C", "2i", 0.4419, 0.6452, 0.6355], ["C", "2i", 0.4563, 0.836, 0.3831], ["C", "2i", 0.461, 0.5987, 0.776], ["P", "2i", 0.0286, 0.8915, 0.8103], ["S", "2i", 0.4656, 0.1967, 0.4551], ["Br", "2i", 0.3913, 0.8392, 0.0283]], "relaxed_in": "r²SCAN+rVV10", "before_relaxation": {"source": "a measured one from the Crystallography Open Database", "space_group": "P1", "cell": {"a": 9.184, "b": 9.718, "c": 10.067, "alpha": 101.96, "beta": 97, "gamma": 90.11}, "sites": [["N", "1a", 0, 0, 0], ["N", "1a", 0.074, 0.438, 0.0774], ["H", "1a", 0.0043, 0.372, 0.6242], ["H", "1a", 0.0319, 0.0496, 0.4652], ["H", "1a", 0.0816, 0.2855, 0.3103], ["H", "1a", 0.1161, 0.3908, 0.762], ["H", "1a", 0.1389, 0.8588, 0.1733], ["H", "1a", 0.1744, 0.7848, 0.8776], ["H", "1a", 0.1745, 0.4056, 0.622], ["H", "1a", 0.1769, 0.195, 0.2023], ["H", "1a", 0.1795, 0.639, 0.928], ["H", "1a", 0.1997, 0.727, 0.2334], ["H", "1a", 0.2398, 0.8836, 0.3178], ["H", "1a", 0.2453, 0.3366, 0.3017], ["H", "1a", 0.2657, 0.0808, 0.9166], ["H", "1a", 0.2876, 0.6678, 0.8229], ["H", "1a", 0.3512, 0.2995, 0.0279], ["H", "1a", 0.3577, 0.5308, 0.099], ["H", "1a", 0.4575, 0.1378, 0.5882], ["H", "1a", 0.4863, 0.6427, 0.1711], ["H", "1a", 0.4925, 0.0687, 0.3346], ["H", "1a", 0.5002, 0.4815, 0.1832], ["H", "1a", 0.5096, 0.3625, 0.6844], ["H", "1a", 0.5125, 0.7915, 0.8672], ["H", "1a", 0.535, 0.9566, 0.8758], ["H", "1a", 0.6492, 0.2643, 0.4817], ["H", "1a", 0.6659, 0.8689, 0.9346], ["H", "1a", 0.6689, 0.1289, 0.0063], ["H", "1a", 0.7561, 0.7589, 0.2506], ["H", "1a", 0.8021, 0.331, 0.1457], ["H", "1a", 0.8068, 0.6012, 0.728], ["H", "1a", 0.8215, 0.1401, 0.7832], ["H", "1a", 0.8373, 0.8175, 0.1409], ["H", "1a", 0.8618, 0.0102, 0.4167], ["H", "1a", 0.8631, 0.66, 0.1612], ["H", "1a", 0.8858, 0.7216, 0.8486], ["H", "1a", 0.8966, 0.56, 0.86], ["H", "1a", 0.9377, 0.0437, 0.7035], ["H", "1a", 0.9642, 0.0474, 0.3106], ["H", "1a", 0.9891, 0.1929, 0.7992], ["Pt", "1a", 0.0257, 0.7102, 0.5249], ["Cu", "1a", 0.3859, 0.7971, 0.569], ["Cu", "1a", 0.665, 0.6238, 0.479], ["C", "1a", 0.0918, 0.423, 0.6764], ["C", "1a", 0.1008, 0.368, 0.1514], ["C", "1a", 0.1558, 0.29, 0.2484], ["C", "1a", 0.1638, 0.8227, 0.2574], ["C", "1a", 0.1738, 0.857, 0.6084], ["C", "1a", 0.1888, 0.6835, 0.8504], ["C", "1a", 0.2618, 0.96, 0.6554], ["C", "1a", 0.3148, 0.139, 0.8704], ["C", "1a", 0.3318, 0.095, 0.7254], ["C", "1a", 0.3717, 0.264, 0.9374], ["C", "1a", 0.425, 0.1764, 0.6738], ["C", "1a", 0.4628, 0.349, 0.8764], ["C", "1a", 0.4641, 0.545, 0.1233], ["C", "1a", 0.4706, 0.3016, 0.7348], ["C", "1a", 0.5592, 0.879, 0.9225], ["C", "1a", 0.5623, 0.1175, 0.2977], ["C", "1a", 0.5868, 0.073, 0.1634], ["C", "1a", 0.646, 0.2429, 0.3854], ["C", "1a", 0.6634, 0.154, 0.1024], ["C", "1a", 0.7198, 0.327, 0.3154], ["C", "1a", 0.7378, 0.28, 0.1854], ["C", "1a", 0.7838, 0.46, 0.3954], ["C", "1a", 0.8468, 0.7567, 0.2074], ["C", "1a", 0.8648, 0.56, 0.4344], ["C", "1a", 0.8928, 0.625, 0.7974], ["C", "1a", 0.9237, 0.11, 0.7884], ["C", "1a", 0.9568, 0.044, 0.9034], ["C", "1a", 0.9608, 0.003, 0.3884], ["P", "1a", 0.0039, 0.8203, 0.3412], ["P", "1a", 0.0581, 0.6104, 0.7137], ["S", "1a", 0.4959, 0.9144, 0.0811], ["S", "1a", 0.555, 0.5072, 0.966], ["Br", "1a", 0.4162, 0.5486, 0.4915], ["Br", "1a", 0.6347, 0.8715, 0.5578]]}}, "measured": ["The calculation began from the structure of COD 4516932 (Juvenal et al., ACS omega, 2017, doi:10.1021/acsomega.7b01352)."], "notes_on_the_results": {"notes": ["DFT reaches this structure both by itself and after a learned potential has taken the relaxation's first steps. No distortion of lower symmetry was looked for, except any that an order of spins or orbitals brings, so the crystal may be unstable against one.", "The crystal's relaxation began in space group P1 with 77 atoms in the primitive cell, and ended within 0.03 Å of the higher symmetry of space group P-1.", "The strongest bonds, judged by their lengths, form chains and separate C₂H₃N groups, and the shortest contact between those is H–H at 2.24 Å. That joins two of one kind of part, and not parts of different kinds. Between atoms other than H it is C–C at 3.23 Å.", "The formation energy is relative to N₂ molecules, H₂ molecules, fcc Pt, fcc Cu, graphite, black P (measured enthalpies usually start from red P or else from white P, which lies higher), orthorhombic S₈ and solid Br₂.", "No moments survive from a start with parallel spins.", "The band gap is indirect, from the zone-boundary point k = (0.5, 0, 0) to the zone-boundary point k = (0, 0.5, 0). The least direct gap lies at the zone-boundary point k = (0.5, −0.5, 0). Here k is in the reciprocal axes of the conventional cell."]}, "run_times": {"relaxation_and_ground_state": ["The learned potential PET-MAD, first guess at the structure, which DFT may not use (77 atoms): 1.9 min on 4 vCPUs (AMD EPYC).", "r²SCAN+rVV10 single point, 3 runs (77 atoms): from 14 s (8 k-points) to 55 s (18 k-points, spin-polarised) on 16 vCPUs (AMD EPYC), summing to 2.0 min.", "r²SCAN+rVV10 relaxation, 3 runs (77 atoms): from 57 s (8 k-points, 13 steps) to 1.8 min (18 k-points, 14 steps) on 16 vCPUs (AMD EPYC), summing to 3.8 min.", "r²SCAN+rVV10 single point with band energies, 3 runs (77 atoms, 18 k-points): from 37 s (bands at 15 k-points) to 1.8 min (bands at 74 k-points) on 16 vCPUs (AMD EPYC), summing to 4.1 min.", "r²SCAN+rVV10+SOC single point with band energies (77 atoms, 8 k-points, bands at 13 k-points): 55 s on 16 vCPUs (AMD EPYC).", "Together these used 3.0 vCPU-hours."]}}